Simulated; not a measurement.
{"formula": "MnTa4S8", "space_group": "P6_3/mmc", "property": "relaxed structure and formation energy", "method": {"name": "r²SCAN", "program": "dft", "known_error": "On magnetic metals in our tests, it missed measured formation enthalpies by 0.08 eV per atom and volumes by 2% on average. Its competing phases and elements may have used any of our builds. Put on one zero, their energies agreed within 0.13 meV per atom in nine of ten, but about one magnetic run in fifty ended in another state."}, "notes": ["A learned potential took the relaxation's first steps, and DFT finished it. No distortion of lower symmetry was looked for, except any that an order of spins or orbitals brings, so the crystal may be unstable against one.", "The values with spin–orbit coupling rest on a further run, with no atom moved and the spins started along c. All the others leave it out.", "The hull is built from a list of measured and predicted phases of these elements, in the same method. Most of those were relaxed by a learned potential and then loosely by DFT, which in a few left the potential's cell as it was.", "In our tests the cohesive energies of 22 transition metals missed by 0.4 eV per atom on average, and a compound carries its elements' errors in proportion.", "The states at the Fermi level are averaged over about 0.1 eV.", "A label such as Ta1 counts that element's sites, in the structure's order.", "Our list of phases has no other structure of this formula, so none was compared.", "Without a U, r²SCAN can turn an insulating sulfide or selenide with moments into a metal, as r²SCAN did GaV₄S₈ in our tests, though most such metals had no gap in HSE06 either.", "r²SCAN can give a metal moments that are too large, or that the real one lacks, and can choose the wrong order."], "structure": {"cell": {"a": 6.678, "c": 12.568}, "sites": [["Mn", "2a", 0, 0, 0], ["Ta", "2b", 0, 0, 0.25], ["Ta", "6h", 0.4933, 0.9866, 0.25], ["S", "4f", "1/3", "2/3", 0.1228], ["S", "12k", 0.1685, 0.337, 0.6272]], "relaxed_in": "r²SCAN", "before_relaxation": {"source": "a calculated one from the Materials Project", "space_group": "P6_3/mmc", "cell": {"a": 6.682, "c": 12.558}, "sites": [["Mn", "2a", 0, 0, 0], ["Ta", "2b", 0, 0, 0.25], ["Ta", "6h", 0.4933, 0.9866, 0.25], ["S", "4f", "1/3", "2/3", 0.1226], ["S", "12k", 0.1685, 0.337, 0.6272]]}}, "values": {"formation_energy_eV_per_atom": -1.269, "energy_above_hull_meV_per_atom": 0, "cohesive_energy_eV_per_atom": 5.78, "band_gap_eV": 0.0, "states_at_fermi_level_per_eV_per_atom": 0.36, "unenhanced_sommerfeld_coefficient_mJ_per_K2_per_mol_of_atoms": 0.85, "density_g_per_cm3": 7.08, "volume_Å3_per_atom": 18.67, "magnetic_order": "ferromagnetic", "kind_of_order_is_decided_in_this_method": true, "net_moment_μB_per_formula_unit": 3.96, "formation_energy_with_spin_orbit_eV_per_atom": -1.263, "band_gap_with_spin_orbit_eV": 0.0, "states_at_fermi_level_with_spin_orbit_per_eV_per_atom": 0.33, "dimensions_of_bonding": 3, "is_polar": false, "nearest_neighbours_Å": {"Ta–S": 2.45, "Mn–S": 2.52}, "neighbours": {"Mn": "6 S at 2.52 Å and 2 Ta at 3.14 Å [MnS₆ octahedron, angles 84 to 96°]", "Ta1": "6 S at 2.49 Å, 2 Mn at 3.14 Å and 6 Ta at 3.34 Å [TaS₆ trigonal prism]", "Ta2": "6 S (2 at 2.45 and 4 at 2.49 Å) and 6 Ta (2 at 3.21, 2 at 3.34 and 2 at 3.47 Å) [TaS₆ trigonal prism]", "S1": "3 Ta at 2.45 Å", "S2": "3 Ta at 2.49 Å and 1 Mn at 2.52 Å"}, "lowest_mixture_of_other_formulas": [{"formula": "MnTa3S6", "space_group": "P6_322", "share_of_atoms": 0.769, "formation_energy_eV_per_atom": -1.276, "structure_is_from": "the Materials Project"}, {"formula": "TaS2", "space_group": "P6_3/mmc", "share_of_atoms": 0.231, "formation_energy_eV_per_atom": -1.2, "structure_is_from": "the Materials Project"}], "energy_above_that_mixture_meV_per_atom": -11}, "measured": ["Measured: band gap 0 eV (metallic, no gap)."], "notes_on_the_results": {"notes": ["Through its 6 S, Mn shares faces with 2 Ta, and corners with 12 Ta. Through its 6 S, Ta1 shares faces with 2 Mn, and edges with 6 Ta. Through its 6 S, Ta2 shares edges with 6 Ta, and corners with 4 Mn.", "The formation energy is relative to antiferromagnetic δ-Mn (lower in r²SCAN than its usual form), bcc Ta and orthorhombic S₈.", "The relaxed crystal is itself among the listed phases, one from the Materials Project, and the Materials Project or the COD lists a sample in its space group."]}, "run_times": {"relaxation_and_ground_state": ["r²SCAN single point, 12 runs (spin-polarised): from 29 s (26 atoms, 32 k-points) to 4.3 min (52 atoms, 72 k-points, light settings) on 4 vCPUs, summing to 17 min.", "r²SCAN single point, 4 runs (spin-polarised, light settings): from 3 s (26 atoms, 108 k-points) to 5 s (52 atoms, 72 k-points) on one H100 GPU, summing to 18 s.", "r²SCAN single point, 3 runs (spin-polarised): from 20 s (26 atoms, 256 k-points) to 59 s (52 atoms, 128 k-points) on 16 vCPUs (AMD EPYC), summing to 2.1 min.", "r²SCAN relaxation, 4 runs (spin-polarised): from 5 s (26 atoms, 108 k-points, 7 steps) to 9 s (52 atoms, 128 k-points, 5 steps) on one H100 GPU, summing to 24 s.", "r²SCAN relaxation, 4 runs (spin-polarised): from 30 s (26 atoms, 180 k-points, 4 steps) to 4.4 min (52 atoms, 128 k-points, 4 steps) on 16 vCPUs (AMD EPYC), summing to 8.8 min.", "r²SCAN single point with band energies (26 atoms, 180 k-points, bands at 109 k-points, spin-polarised): 5 s on one H100 GPU.", "r²SCAN single point with density of states (26 atoms, 75 k-points, 600-point k-mesh for the density of states, spin-polarised): 4 s on one H100 GPU.", "r²SCAN+SOC single point with density of states (26 atoms, 75 k-points, 600-point k-mesh for the density of states): 39 s on one H100 GPU.", "Together these used 4.0 vCPU-hours and 90 s of an H100."]}}